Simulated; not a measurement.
{"formula": "Mg2NiWO6", "space_group": "P2_1/c", "property": "relaxed structure and formation energy", "method": {"name": "r²SCAN+U (U = 2.4 eV on Ni and 3 eV on W)", "program": "dft", "known_error": "On oxides and halides with a U in our tests, it missed measured formation enthalpies by 0.03 eV per atom and volumes by 1% on average. Its competing phases and elements may have used any of our builds. Put on one zero, their energies agreed within 0.13 meV per atom in nine of ten, but about one magnetic run in fifty ended in another state."}, "notes": ["The values with spin–orbit coupling rest on a further run, with no atom moved and the spins started along c. All the others leave it out.", "The hull is built from a list of measured and predicted phases of these elements, in the same method. Most of those were relaxed by a learned potential and then loosely by DFT, which in a few left the potential's cell as it was.", "The energies of the metals with a U, and of O₂, F₂ and Cl₂, each have a shift that is fitted to measured formation enthalpies.", "A label such as O1 counts that element's sites, in the structure's order.", "The formation energy is relative to hcp Mg, Ni's fitted energy, W's fitted energy and O₂'s fitted energy.", "Our list of phases has no other structure of this formula, so none was compared.", "Its gap is called direct or indirect in the zone of the magnetic cell, which is twice as large as the crystal's primitive cell and folds its bands.", "The formation energy isn't corrected for spin–orbit coupling.", "In our tests on oxides of divalent Mn or Ni, the gap in r²SCAN with a U was mostly too narrow, by up to 1.8 eV.", "r²SCAN+U can choose the wrong magnetic order, or give one to a crystal that really has none."], "structure": {"cell": {"a": 5.094, "b": 5.28, "c": 9.07, "beta": 123.79}, "sites": [["Mg", "4e", 0.2284, 0.0543, 0.7364], ["Ni", "2a", 0, 0, 0], ["W", "2d", 0.5, 0, 0.5], ["O", "4e", 0.131, 0.1765, 0.4452], ["O", "4e", 0.2504, 0.697, 0.4171], ["O", "4e", 0.3936, 0.0742, 0.2633]], "relaxed_in": "r²SCAN+U (U = 2.4 eV on Ni and 3 eV on W)", "before_relaxation": {"source": "a calculated one from the Materials Project", "space_group": "P2_1/c", "cell": {"a": 5.012, "b": 5.22, "c": 9.627, "beta": 120.43}, "sites": [["Mg", "4e", 0.2055, 0.0549, 0.7346], ["Ni", "2a", 0, 0, 0], ["W", "2d", 0.5, 0, 0.5], ["O", "4e", 0.1349, 0.1987, 0.4431], ["O", "4e", 0.2073, 0.7066, 0.3976], ["O", "4e", 0.4487, 0.0957, 0.2931]]}}, "values": {"formation_energy_eV_per_atom": -2.338, "energy_above_hull_meV_per_atom": 85, "band_gap_eV": 3.13, "gap_is_direct": false, "least_direct_gap_eV": 3.21, "density_g_per_cm3": 6.34, "volume_Å3_per_atom": 10.14, "magnetic_order": "antiferromagnetic", "kind_of_order_is_decided_in_this_method": true, "net_moment_μB_per_formula_unit": 0.0, "band_gap_with_spin_orbit_eV": 3.03, "dimensions_of_bonding": 3, "is_polar": false, "nearest_neighbours_Å": {"W–O": 1.9, "Ni–O": 1.99, "Mg–O": 2.04}, "neighbours": {"Mg": "7 O (4 at 2.04 to 2.09 and 3 at 2.42 to 2.63 Å) [1 more O at 2.87 Å]", "Ni": "6 O (2 at 1.99, 2 at 2.08 and 2 at 2.13 Å) [NiO₆ octahedron, angles 83 to 97°]", "W": "6 O (2 at 1.90, 2 at 1.92 and 2 at 1.94 Å) [WO₆ octahedron]", "O1": "1 W at 1.90 Å, 1 Ni at 1.99 Å and 3 Mg (1 at 2.05, 1 at 2.49 and 1 at 2.63 Å)", "O2": "1 W at 1.92 Å, 2 Mg at 2.06 and 2.42 Å and 1 Ni at 2.08 Å", "O3": "1 W at 1.94 Å, 2 Mg at 2.04 and 2.09 Å and 1 Ni at 2.13 Å"}, "shortest_distances_of_other_pairs_Å": {"Mg–Ni": 2.95, "Mg–W": 3.08, "Mg–Mg": 3.61, "Ni–W": 3.67}, "lowest_mixture_of_other_formulas": [{"formula": "MgWO4", "space_group": "P2/c", "share_of_atoms": 0.6, "formation_energy_eV_per_atom": -2.603, "structure_is_from": "the Materials Project"}, {"formula": "MgNi3O4", "space_group": "Pm-3m", "share_of_atoms": 0.2, "formation_energy_eV_per_atom": -1.7, "structure_is_from": "our own calculations"}, {"formula": "Mg3NiO4", "space_group": "Pm-3m", "share_of_atoms": 0.2, "formation_energy_eV_per_atom": -2.607, "structure_is_from": "the Materials Project"}], "energy_above_that_mixture_meV_per_atom": 85}, "notes_on_the_results": {"notes": ["DFT reaches this structure both by itself and after a learned potential has taken the relaxation's first steps. No distortion of lower symmetry was looked for, except any that an order of spins or orbitals brings, so the crystal may be unstable against one.", "Through its 7 O, Mg shares a face with 1 Ni, edges with 3 Mg, 1 Ni and 3 W, and corners with 4 Mg, 2 Ni and 1 W. Through its 6 O, Ni shares faces with 2 Mg, edges with 2 Mg, and corners with 4 Mg and 6 W. Through its 6 O, W shares edges with 6 Mg, and corners with 2 Mg and 6 Ni.", "Occupations of the d shells' natural orbitals, out of 1 for each spin, with U = 2.4 eV on Ni and 3 eV on W: Ni, majority 1.00 × 3, 0.99 × 2 and minority 1.00 × 2, 0.99, 0.15, 0.13; W, 0.40 × 2, 0.35, 0.34, 0.32 in both spins."]}, "run_times": {"relaxation_and_ground_state": ["The learned potential PET-OMat, first guess at the structure, which DFT may not use (20 atoms): 13 s on 4 vCPUs (AMD EPYC).", "r²SCAN+U single point, 9 runs (20 atoms): from 13 s (54 k-points, light settings) to 54 s (48 k-points, spin-polarised) on 4 vCPUs (AMD EPYC), summing to 3.4 min.", "r²SCAN+U single point, 17 runs (spin-polarised): from 8 s (20 atoms, 72 k-points, light settings) to 41 s (40 atoms, 96 k-points) on 16 vCPUs (AMD EPYC), summing to 5.2 min.", "r²SCAN+U relaxation, 3 runs (20 atoms, spin-polarised): from 9 s (36 k-points, 2 steps) to 15 s (54 k-points, 6 steps) on 16 vCPUs (AMD EPYC), summing to 38 s.", "r²SCAN+U search for the lowest filling of the orbitals (20 atoms, 12 k-points, spin-polarised, light settings): 3.4 min on 4 vCPUs (AMD EPYC).", "r²SCAN+U single point with band energies, 4 runs (40 atoms, spin-polarised): from 25 s (16 k-points, bands at 14 k-points) to 71 s (96 k-points, bands at 72 k-points) on 16 vCPUs (AMD EPYC), summing to 3.2 min.", "r²SCAN+U+SOC single point with band energies (40 atoms, 16 k-points, bands at 14 k-points): 42 s on 16 vCPUs (AMD EPYC).", "Together these used 3.1 vCPU-hours."]}}